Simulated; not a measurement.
{"material": "Au(111) on WB(112) (α-MoB structure)", "family": "metal films on borides", "design": {"metal": "Au(111)", "substrate": "WB(112)"}, "interface": "Au(111) on WB(112) (α-MoB structure)", "metal_structure": "fcc", "model": "A clean film on a clean face, at 0 K. It is strained to a common cell with at least six of its atoms to a layer, and never to a smaller one or a multiple of that, even where the two lattices match, so it usually meets the face at many different sites. The work of adhesion is the work to part them, or twice the metal's surface energy if that is less. The contact angle follows from it by the Young–Dupré equation.", "method": "r²SCAN+rVV10 with PAW at 450 eV, in the DFT code. The learned potential PET-MAD searched for the face's reconstruction and the film's placing, and DFT relaxed the lowest that it found, with the ceramic's lower half held and the film's outer layers rigid. There is no dipole correction. Each material's crystal and surface energy, and an insulator's band edges, were calculated once beforehand, and aren't among this design's timed runs.", "check_against_measurements": {"summary": "The work of adhesion was compared with published wetting, mostly read at second hand (Samsonov 1973, Passerone 2006 and 2007, and others). Nearly all is of liquid drops, whose works were divided by 0.78, the median ratio of the liquids' measured tensions to the calculated surface energies. On 18 pairs, changes were 1.21 J/m² off, against 1.36 for predicting none. All 18 were calculated to wet fully, though 13 were measured at over 90°, perhaps on oxidised faces. Each value is then twice the metal's surface energy, whatever the substrate. With one disputed pair, Cu on TiB₂, the method is no better than predicting no change. The height is unchecked. Those pairs are all on TiB₂, ZrB₂ and HfB₂, so the other borides are unchecked, as are films of Sb, Bi and compounds.", "properties": {"work of adhesion": {"bar": "missed, with an error in a change of 1.21 J/m² where at most 0.45 was allowed, and 55% of signs right where 80% were needed", "least_change_taken_as_resolved": "1.3 J/m²"}}}, "work_of_adhesion_J_per_m2": 2.45, "work_to_part_J_per_m2": 2.55, "work_to_part_before_sides_relax_J_per_m2": 2.83, "work_to_part_by_PET_MAD_J_per_m2": 1.84, "contact_angle_degrees": 0, "metal_surface_energy_J_per_m2": 1.22, "ceramic_surface_energy_mean_of_both_faces_J_per_m2": 2.81, "first_layer_above_highest_ceramic_atom_angstrom": 2.01, "first_layer_to_nearest_ceramic_atom": {"Au–B": {"least_angstrom": 2.18, "mean_angstrom": 2.59}, "Au–W": {"least_angstrom": 2.71, "mean_angstrom": 2.85}}, "in_the_top_angstrom_of_a_cell_of_the_bare_face": "4 B and 4 W", "area_angstrom2": 115.5, "film_principal_strains": [0.0502, -0.0555], "angle_as_laid_between_film_shortest_in_plane_bond_and_face_shortest_repeat_degrees": 21.5, "k_mesh": [3, 2, 1], "crystals": ["WB is indexed in I41/amd, with a = 3.124 Å, c = 16.869 Å, as DFT relaxed it. It started from the Crystallography Open Database's entry 9008954, which PET-MAD relaxed first."], "structure_relaxed_by_PET_MAD": {"cell_angstrom": [[4.417, 8.719, 0.0], [-8.835, 8.719, 0.0], [0.0, 0.0, 27.558]], "elements": ["B", "B", "B", "B", "B", "B", "W", "W", "W", "W", "W", "W", "W", "W", "W", "W", "W", "W", "B", "B", "B", "B", "B", "B", "B", "B", "B", "B", "B", "B", "W", "W", "W", "W", "W", "W", "W", "W", "W", "W", "W", "W", "B", "B", "B", "B", "B", "B", "B", "B", "B", "B", "B", "B", "W", "W", "W", "W", "W", "W", "W", "W", "W", "W", "W", "W", "B", "B", "B", "B", "B", "B", "B", "B", "B", "B", "B", "B", "W", "W", "W", "W", "W", "W", "W", "W", "W", "W", "W", "W", "B", "B", "B", "B", "B", "B", "Au", "Au", "Au", "Au", "Au", "Au", "Au", "Au", "Au", "Au", "Au", "Au", "Au", "Au", "Au", "Au", "Au", "Au", "Au", "Au", "Au", "Au", "Au", "Au", "Au", "Au", "Au", "Au", "Au", "Au", "Au", "Au", "Au", "Au", "Au", "Au", "Au", "Au", "Au", "Au", "Au", "Au", "Au", "Au", "Au", "Au", "Au", "Au", "Au", "Au", "Au", "Au", "Au", "Au", "Au", "Au", "Au", "Au", "Au", "Au", "Au", "Au", "Au", "Au"], "positions_angstrom": [[-5.533, 6.413, 5.5], [-5.533, 15.132, 5.5], [-1.116, 6.413, 5.5], [-4.404, 10.772, 5.5], [0.013, 2.053, 5.5], [0.013, 10.772, 5.5], [-2.214, 11.353, 5.838], [-6.631, 11.353, 5.838], [-2.214, 2.634, 5.838], [-3.307, 15.713, 5.838], [1.11, 6.994, 5.838], [-3.307, 6.994, 5.838], [-1.119, 8.739, 6.148], [-5.537, 8.739, 6.148], [3.298, 8.739, 6.148], [-4.402, 13.098, 6.148], [0.016, 4.379, 6.148], [-4.402, 4.379, 6.148], [-2.165, 13.721, 5.744], [2.252, 5.002, 5.744], [-2.165, 5.002, 5.744], [-3.356, 9.361, 5.743], [-7.773, 9.361, 5.743], [1.062, 9.361, 5.743], [-3.326, 14.515, 7.663], [1.091, 5.796, 7.663], [-3.326, 5.796, 7.663], [-2.195, 10.156, 7.663], [-6.613, 10.156, 7.663], [2.222, 10.156, 7.663], [-4.392, 10.815, 7.854], [0.025, 2.096, 7.854], [0.025, 10.815, 7.854], [-5.547, 6.456, 7.854], [-5.547, 15.174, 7.854], [-1.129, 6.456, 7.854], [-7.73, 8.185, 8.246], [1.104, 8.185, 8.246], [-3.313, 8.185, 8.246], [-2.209, 12.545, 8.246], [-6.626, 12.545, 8.246], [-2.209, 3.826, 8.246], [-4.417, 13.21, 8.42], [-0.0, 4.491, 8.42], [-4.417, 4.491, 8.42], [-1.104, 8.85, 8.42], [-5.522, 8.85, 8.42], [3.313, 8.85, 8.42], [-1.112, 13.949, 9.79], [-5.535, 13.954, 9.827], [-1.118, 5.236, 9.808], [-4.408, 9.605, 9.818], [0.007, 0.866, 9.789], [0.011, 9.598, 9.811], [-2.195, 10.284, 9.967], [-6.615, 10.275, 9.972], [2.225, 10.269, 9.98], [-3.327, 14.628, 9.975], [1.088, 5.918, 9.974], [-3.328, 5.919, 9.969], [-5.534, 7.643, 10.361], [3.29, 7.626, 10.373], [-1.124, 7.647, 10.358], [-4.402, 12.0, 10.381], [0.015, 3.278, 10.375], [0.026, 11.996, 10.37], [-2.202, 12.668, 10.579], [-6.626, 12.683, 10.602], [-2.209, 3.962, 10.588], [-7.734, 8.304, 10.565], [1.099, 8.315, 10.595], [-3.314, 8.335, 10.592], [-3.322, 13.404, 12.087], [1.1, 4.689, 12.059], [-3.308, 4.687, 12.083], [-2.212, 9.051, 12.061], [-6.614, 9.056, 12.082], [2.223, 9.034, 12.073], [-4.411, 9.762, 12.109], [0.018, 0.991, 12.046], [-0.007, 9.769, 12.089], [-1.104, 14.104, 12.043], [-5.53, 14.105, 12.131], [-1.12, 5.409, 12.076], [-3.308, 15.796, 12.44], [1.059, 7.084, 12.468], [-3.341, 7.095, 12.45], [-2.165, 11.453, 12.462], [-6.629, 11.431, 12.459], [-2.165, 2.727, 12.463], [-4.378, 12.093, 12.709], [0.028, 3.419, 12.676], [0.068, 12.105, 12.727], [-5.551, 7.762, 12.64], [3.285, 7.702, 12.708], [-1.153, 7.745, 12.646], [3.808, 16.364, 14.806], [1.687, 11.988, 15.069], [3.445, 19.026, 14.85], [1.466, 14.689, 14.956], [-1.051, 12.994, 14.685], [0.748, 20.15, 14.813], [0.974, 17.409, 14.833], [-1.357, 15.704, 14.667], [0.557, 22.956, 14.816], [-1.692, 18.525, 14.813], [-4.228, 17.005, 14.757], [6.698, 15.282, 14.861], [-1.876, 21.302, 14.944], [4.444, 11.004, 14.6], [1.721, 9.321, 14.474], [4.198, 13.708, 14.847], [5.58, 16.561, 17.169], [3.408, 12.184, 17.285], [0.832, 10.517, 17.293], [3.114, 14.911, 17.323], [0.559, 13.261, 17.31], [2.496, 20.349, 17.229], [2.774, 17.612, 17.263], [0.267, 15.988, 17.259], [-2.143, 14.362, 17.156], [0.02, 18.72, 17.268], [-2.469, 17.074, 17.191], [-0.499, 24.199, 17.282], [-0.195, 21.462, 17.286], [-2.757, 19.792, 17.242], [3.596, 9.478, 17.128], [5.872, 13.829, 17.288], [2.846, 7.993, 19.69], [5.055, 12.352, 19.69], [2.57, 10.718, 19.69], [4.779, 15.077, 19.69], [2.294, 13.442, 19.69], [-0.191, 11.808, 19.69], [4.503, 17.802, 19.69], [2.018, 16.167, 19.69], [-0.467, 14.532, 19.69], [1.742, 18.892, 19.69], [-0.743, 17.257, 19.69], [-3.228, 15.622, 19.69], [1.466, 21.616, 19.69], [-1.019, 19.981, 19.69], [-3.504, 18.347, 19.69], [-1.295, 22.706, 19.69], [3.766, 16.349, 22.058], [1.558, 11.989, 22.058], [3.49, 19.073, 22.058], [1.282, 14.714, 22.058], [-1.203, 13.079, 22.058], [0.73, 20.163, 22.058], [1.006, 17.438, 22.058], [-1.479, 15.804, 22.058], [0.454, 22.888, 22.058], [-1.755, 18.528, 22.058], [-4.24, 16.894, 22.058], [6.527, 15.259, 22.058], [-2.031, 21.253, 22.058], [4.319, 10.899, 22.058], [1.834, 9.265, 22.058], [4.043, 13.624, 22.058]]}, "structure_relaxed_by_DFT": {"cell_angstrom": [[4.417, 8.719, 0.0], [-8.835, 8.719, 0.0], [0.0, 0.0, 27.558]], "elements": ["B", "B", "B", "B", "B", "B", "W", "W", "W", "W", "W", "W", "W", "W", "W", "W", "W", "W", "B", "B", "B", "B", "B", "B", "B", "B", "B", "B", "B", "B", "W", "W", "W", "W", "W", "W", "W", "W", "W", "W", "W", "W", "B", "B", "B", "B", "B", "B", "B", "B", "B", "B", "B", "B", "W", "W", "W", "W", "W", "W", "W", "W", "W", "W", "W", "W", "B", "B", "B", "B", "B", "B", "B", "B", "B", "B", "B", "B", "W", "W", "W", "W", "W", "W", "W", "W", "W", "W", "W", "W", "B", "B", "B", "B", "B", "B", "Au", "Au", "Au", "Au", "Au", "Au", "Au", "Au", "Au", "Au", "Au", "Au", "Au", "Au", "Au", "Au", "Au", "Au", "Au", "Au", "Au", "Au", "Au", "Au", "Au", "Au", "Au", "Au", "Au", "Au", "Au", "Au", "Au", "Au", "Au", "Au", "Au", "Au", "Au", "Au", "Au", "Au", "Au", "Au", "Au", "Au", "Au", "Au", "Au", "Au", "Au", "Au", "Au", "Au", "Au", "Au", "Au", "Au", "Au", "Au", "Au", "Au", "Au", "Au"], "positions_angstrom": [[-5.533, 6.413, 5.5], [-5.533, 15.132, 5.5], [-1.116, 6.413, 5.5], [-4.404, 10.772, 5.5], [0.013, 2.053, 5.5], [0.013, 10.772, 5.5], [-2.214, 11.353, 5.838], [-6.631, 11.353, 5.838], [-2.214, 2.634, 5.838], [-3.307, 15.713, 5.838], [1.11, 6.994, 5.838], [-3.307, 6.994, 5.838], [-1.119, 8.739, 6.148], [-5.537, 8.739, 6.148], [3.298, 8.739, 6.148], [-4.402, 13.098, 6.148], [0.016, 4.379, 6.148], [-4.402, 4.379, 6.148], [-2.165, 13.721, 5.744], [2.252, 5.002, 5.744], [-2.165, 5.002, 5.744], [-3.356, 9.361, 5.743], [-7.773, 9.361, 5.743], [1.062, 9.361, 5.743], [-3.326, 14.515, 7.663], [1.091, 5.796, 7.663], [-3.326, 5.796, 7.663], [-2.195, 10.156, 7.663], [-6.613, 10.156, 7.663], [2.222, 10.156, 7.663], [-4.392, 10.815, 7.854], [0.025, 2.096, 7.854], [0.025, 10.815, 7.854], [-5.547, 6.456, 7.854], [-5.547, 15.174, 7.854], [-1.129, 6.456, 7.854], [-7.73, 8.185, 8.246], [1.104, 8.185, 8.246], [-3.313, 8.185, 8.246], [-2.209, 12.545, 8.246], [-6.626, 12.545, 8.246], [-2.209, 3.826, 8.246], [-4.417, 13.21, 8.42], [0.0, 4.491, 8.42], [-4.417, 4.491, 8.42], [-1.104, 8.85, 8.42], [-5.522, 8.85, 8.42], [3.313, 8.85, 8.42], [-1.113, 13.95, 9.785], [-5.533, 13.958, 9.806], [-1.112, 5.238, 9.789], [-4.404, 9.609, 9.804], [0.009, 0.873, 9.785], [0.017, 9.6, 9.8], [-2.192, 10.284, 9.949], [-6.612, 10.276, 9.955], [2.229, 10.27, 9.955], [-3.327, 14.632, 9.958], [1.093, 5.922, 9.952], [-3.323, 5.917, 9.944], [-5.523, 7.637, 10.359], [3.303, 7.625, 10.382], [-1.118, 7.639, 10.356], [-4.403, 11.994, 10.382], [0.013, 3.274, 10.381], [0.026, 11.992, 10.38], [-2.205, 12.657, 10.554], [-6.629, 12.672, 10.566], [-2.21, 3.954, 10.564], [-7.718, 8.296, 10.542], [1.116, 8.307, 10.57], [-3.3, 8.328, 10.561], [-3.317, 13.417, 12.141], [1.104, 4.698, 12.084], [-3.303, 4.693, 12.126], [-2.204, 9.055, 12.11], [-6.602, 9.07, 12.161], [2.237, 9.036, 12.134], [-4.41, 9.748, 12.072], [0.022, 0.982, 12.026], [-0.004, 9.753, 12.056], [-1.098, 14.094, 12.024], [-5.52, 14.085, 12.08], [-1.114, 5.4, 12.044], [-3.291, 15.808, 12.426], [1.068, 7.093, 12.45], [-3.327, 7.092, 12.408], [-2.164, 11.464, 12.447], [-6.622, 11.447, 12.435], [-2.179, 2.73, 12.433], [-4.376, 12.077, 12.732], [0.024, 3.42, 12.709], [0.069, 12.096, 12.765], [-5.532, 7.743, 12.657], [3.307, 7.681, 12.758], [-1.136, 7.731, 12.676], [3.84, 16.32, 14.806], [1.754, 11.969, 15.05], [3.463, 18.986, 14.807], [1.493, 14.665, 14.906], [-1.009, 12.963, 14.671], [0.734, 20.114, 14.786], [0.976, 17.394, 14.776], [-1.316, 15.687, 14.68], [0.652, 22.906, 14.775], [-1.733, 18.481, 14.755], [-4.217, 16.977, 14.741], [6.777, 15.262, 14.791], [-1.842, 21.276, 14.92], [4.461, 10.972, 14.609], [1.733, 9.302, 14.498], [4.252, 13.676, 14.752], [5.584, 16.526, 17.099], [3.426, 12.187, 17.22], [0.789, 10.49, 17.204], [3.123, 14.886, 17.234], [0.55, 13.244, 17.222], [2.482, 20.326, 17.138], [2.744, 17.588, 17.185], [0.267, 15.982, 17.168], [-2.133, 14.33, 17.12], [-0.026, 18.712, 17.182], [-2.49, 17.04, 17.121], [-0.498, 24.187, 17.191], [-0.188, 21.463, 17.215], [-2.783, 19.756, 17.156], [3.533, 9.47, 17.043], [5.876, 13.803, 17.195], [2.797, 8.001, 19.541], [5.006, 12.36, 19.541], [2.521, 10.725, 19.541], [4.73, 15.085, 19.541], [2.245, 13.45, 19.541], [-0.24, 11.815, 19.541], [4.454, 17.809, 19.541], [1.969, 16.174, 19.541], [-0.516, 14.54, 19.541], [1.693, 18.899, 19.541], [-0.792, 17.264, 19.541], [-3.277, 15.63, 19.541], [1.417, 21.624, 19.541], [-1.068, 19.989, 19.541], [-3.553, 18.354, 19.541], [-1.344, 22.714, 19.541], [3.718, 16.356, 21.908], [1.509, 11.997, 21.908], [3.442, 19.081, 21.908], [1.233, 14.721, 21.908], [-1.252, 13.087, 21.908], [0.681, 20.171, 21.908], [0.957, 17.446, 21.908], [-1.528, 15.811, 21.908], [0.405, 22.895, 21.908], [-1.804, 18.536, 21.908], [-4.289, 16.901, 21.908], [6.479, 15.266, 21.908], [-2.08, 21.26, 21.908], [4.27, 10.907, 21.908], [1.785, 9.272, 21.908], [3.994, 13.632, 21.908]]}, "work_of_adhesion_is_capped": "The calculated work to part is larger than the metal's own work of cohesion, so the work of adhesion is the latter. The work to part is the interface's, and a margin of under about 0.1 J/m² doesn't settle which would break first.", "run_times": ["search of a film's placings with PET-MAD (160 atoms): 123 s on 16 vCPUs (Intel Xeon).", "r²SCAN+rVV10 relaxation of a slab, 5 runs (64 to 160 atoms): 65 to 1,085 s each on 16 vCPUs (AMD EPYC, Intel Xeon)."]}